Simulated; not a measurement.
{"formula": "C6H14O5", "space_group": "P2_1", "property": "effective masses", "method": {"name": "r²SCAN+rVV10 without spin–orbit coupling or phonons, as the bare bands' conductivity masses, averaged over each edge's carriers at 300 K", "program": "The DFT code and BoltzTraP2 26.3.1"}, "notes": ["A carrier's mass is the harmonic mean over directions.", "The distance to the next band is the least at one k-point, among the states within 0.1 eV of the edge.", "Values are capped at 50 mₑ. A heavier mass is only rough, and the interpolation's noise can make it far too light.", "Coordinates of k are in the reciprocal axes of the conventional cell.", "The remaining notes are on the crystal's structure and ground state.", "In a crystal of molecules, the gap in r²SCAN+rVV10 was typically 35 to 45% narrower than by G₀W₀ in our tests."], "values": {"electron_mass_mₑ": 3.2, "electron_masses_by_direction_mₑ": {"along b": 1.9, "normal to the bc plane": 2.6, "along c": 21}, "electron_density_of_states_mass_mₑ": 3.7, "effective_density_of_conduction_states_at_300_K_per_cm3": 1.8e+20, "conduction_bottom_at": "near k = (0.13, 0, −0.27)", "distance_to_the_next_conduction_band_eV": 0.23, "hole_mass_mₑ": 11, "hole_masses_by_direction_mₑ": {"along b": 6.1, "along a": 10, "normal to the ab plane": "over 50"}, "hole_density_of_states_mass_mₑ": 10, "effective_density_of_valence_states_at_300_K_per_cm3": 8.4e+20, "valence_top_at": "near k = (0, 0.36, 0)", "distance_to_the_next_valence_band_eV": 0.0}, "structure": {"cell": {"a": 4.74, "b": 4.731, "c": 16.775, "beta": 94.01}, "sites": [["C", "2a", 0.0802, 0, 0.1321], ["C", "2a", 0.121, 0.8763, 0.2803], ["C", "2a", 0.1621, 0.7742, 0.4282], ["C", "2a", 0.2443, 0.0499, 0.0589], ["C", "2a", 0.2782, 0.9489, 0.2067], ["C", "2a", 0.322, 0.8247, 0.3541], ["H", "2a", -0.0191, 0.0535, 0.2931], ["H", "2a", -0.0061, 0.3719, 0.1804], ["H", "2a", 0.0575, 0.3158, 0.8775], ["H", "2a", 0.0173, 0.9516, 0.4364], ["H", "2a", 0.0352, 0.5813, 0.4214], ["H", "2a", 0.1002, 0.0776, 0.006], ["H", "2a", 0.2063, 0.1233, 0.706], ["H", "2a", 0.3772, 0.2379, 0.0669], ["H", "2a", 0.3808, 0.8691, 0.0485], ["H", "2a", 0.4173, 0.7707, 0.1942], ["H", "2a", 0.4532, 0.9157, 0.5067], ["H", "2a", 0.3939, 0.7002, 0.8074], ["H", "2a", 0.4076, 0.4524, 0.3061], ["H", "2a", 0.4592, 1.0089, 0.3646], ["O", "2a", 0.0391, 0.1287, 0.7384], ["O", "2a", 0.103, 0.7353, 0.8558], ["O", "2a", 0.3499, 0.7369, 0.4974], ["O", "2a", 0.4398, 0.1954, 0.2252], ["O", "2a", 0.4951, 0.0903, 0.6582]], "relaxed_in": "r²SCAN+rVV10", "starting_structure": "a measured one from the Crystallography Open Database"}, "ground_state": {"method": "r²SCAN+rVV10", "program": "dft", "energy_above_hull_meV_per_atom": 156, "magnetic_order": "none"}, "notes_on_the_results": {"notes": ["Holes, whose edge lies at a point near k = (0, 0.36, 0): 6.06 mₑ along b, 10.1 along a and 210 normal to the ab plane, with a harmonic mean of 11.2. Their density-of-states mass, with all bands and valleys, is 10.4 mₑ. At the edge's own wavevector, the next band lies 0.14 eV lower. Among the states within 0.1 eV of the edge, that vertical distance falls to zero.", "The remaining notes are on the crystal's structure and ground state.", "Its volume ends 6% smaller than in the measured structure from which it began. The calculation leaves out thermal and zero-point expansion.", "Another structure of this formula, a measured one (COD 2014866) in space group C2, made of separate C₆H₁₂O₄ and H₂O groups, lies 33 meV per atom below the crystal."], "on_the_method": {"known_error": "We have no test on crystals of molecules or on bands as narrow as its electrons' and holes', whose masses depend strongly on the functional, and whose real carriers often hop as small polarons."}}, "run_times": {"this_property": ["r²SCAN+rVV10 single point with band energies, 6 runs (50 atoms, 24 k-points): from 13 s (bands at 2 k-points) to 68 s (bands at 320 k-points) on 16 vCPUs, summing to 3.9 min.", "BoltzTraP2, band interpolation and Boltzmann transport (50 atoms, 7 bands, 533 irreducible k-points): 5 s on 4 vCPUs (AMD EPYC).", "Together these used 63 vCPU-minutes."]}}